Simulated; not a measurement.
{"formula": "CaTaF7", "space_group": "P2_1/m", "property": "large polarons", "method": {"name": "r²SCAN, by Fröhlich's model and Feynman's solution of it, from the band masses, the Born charges and the vibrations at Γ", "program": "dft", "known_error": "In our tests on six simple semiconductors and halides, the electrons' coupling lay within 20% of the value that follows from measurements in five (listed by Devreese, arXiv:cond-mat/0004497) and was half of it in CuCl (whose measured phonon we took from memory), and holes, edges of d or f bands and compounds of Pb, Bi or Po weren't tested."}, "notes": ["Spin–orbit coupling is left out. Where an edge is made of the levels of Ta, other than s levels, it can change that carrier's mass severalfold, and the other values change with the mass.", "Masses are in electron masses, at the polar phonons' energy from each band edge, and α is the Fröhlich coupling. The model leaves out short-range forces, which can trap a carrier whatever its α.", "Here k is in the reciprocal vectors of the cell that is given.", "The remaining notes are on the crystal's structure and ground state.", "The gap of a halide in r²SCAN is typically 25 to 35% too narrow, by our tests."], "caution": "The crystal's structure or ground state is in some doubt; see the notes after the results.", "values": {"electron_frohlich_coupling": null, "electron_polaron_binding_meV": null, "electron_polaron_mass_m_e": null, "hole_frohlich_coupling": 11.4, "hole_polaron_binding_meV": null, "hole_polaron_mass_m_e": null, "mean_longitudinal_polar_phonon_meV": 50}, "structure": {"cell": {"a": 4.758, "b": 7.04, "c": 6.505, "beta": 94.57}, "sites": [["Ca", "2e", 0.028, 0.25, 0.3208], ["Ta", "2e", 0.4762, 0.25, 0.7805], ["F", "2e", 0.1734, 0.25, 0.9576], ["F", "2e", 0.6041, 0.25, 0.4982], ["F", "2e", 0.6684, 0.25, 0.0602], ["F", "4f", 0.1942, 0.0753, 0.6316], ["F", "4f", 0.3125, 0.5184, 0.2159]], "relaxed_in": "r²SCAN", "starting_structure": "a guess, made by putting other elements into another crystal's structure, and relaxing or resizing it with learned potentials"}, "ground_state": {"method": "r²SCAN", "program": "dft", "energy_above_hull_meV_per_atom": 14, "magnetic_order": "none"}, "notes_on_the_results": {"notes": ["ε∞ is 2.45 and ε₀ is 10.1, and 1/ε∞ − 1/ε₀, as a mean over directions, is 0.309. The longitudinal polar modes that screen most lie between 27 and 82 meV. One mean stands for them only roughly.", "Electrons, at a point near k = (0.5, 0.33, −0.5): the conductivity mass is 13, and α uses ⟨√m⟩² = 13. Summed over the polar modes, α is 19.17, and with a mean phonon of 50 meV the length √(ħ/2mω) is 2.4 Å. The polaron is bound by 2070 meV, and its mass is 54000. With the band's anisotropy, the coupling adds to the polaron's mass, to first order, as α = 26.05 would in a round band. By direction and band, the masses run from about 5.5 to 78 or more, so one mass stands for them only roughly. The polaron's binding and mass are unsure, since so strongly coupled a carrier may well trap itself and hop, which a large polaron's model doesn't describe. Many carriers would lie further from the edge than the band was followed, so the conductivity mass and the polaron's mass are rough. Another valley at Γ, 0.09 eV further from the gap, is left out. None of these numbers for the electrons counts as a value, since in some directions their band turns back short of the energy at which its mass is fitted, so that the fitted masses jump from one direction to the next.", "Holes, at Γ: the conductivity mass is 4.7, and α uses ⟨√m⟩² = 4.9. Summed over the polar modes, α is 11.41, and with a mean phonon of 51 meV the length √(ħ/2mω) is 3.9 Å. The polaron is bound by 843 meV, and its mass is 1400. With the band's anisotropy, the coupling adds to the polaron's mass, to first order, as α = 14.59 would in a round band. By direction and band, the masses run from about 1.8 to 11 or more, so one mass stands for them only roughly. The polaron's binding and mass count as no value, since so strongly coupled a carrier may well trap itself and hop, which a large polaron's model doesn't describe.", "Each band within 0.12 eV of an edge is calculated out to 0.4 Å⁻¹ from it, and interpolated smoothly between the calculated directions. The conductivity mass is from the carriers' mean squared speed in those bands, by Boltzmann's weights. Their kT is set to two fifths of the phonons' energy, so that a parabolic band's current would be carried at that energy.", "For the coupling and the range of masses, a band is taken as a parabola in each direction, which understates α and the polaron's mass where it flattens further out. Where it doesn't reach the phonons' energy, the parabola is fitted where it comes nearest to that, and is rough. In the coupling, a split-off band counts by its Boltzmann factor at 300 K, or is left out if it's over 0.04 eV away and flat in some direction. A polaron's mass is the conductivity mass times the factor that Feynman's whole solution gives for the ellipsoid that best fits its band.", "The remaining notes are on the crystal's structure and ground state.", "The crystal lies 14 meV per atom above another structure of this formula, one from the Materials Project in space group P2_1/c."]}, "run_times": {"this_property": ["r²SCAN DFPT Γ-point phonons, permittivity and Born charges with their ground state (18 atoms, 48 k-points, further k-points of its own for the field's response): 45 s on 16 vCPUs (Intel Xeon).", "r²SCAN single point with band energies, 2 runs (18 atoms, 48 k-points): 12 s (bands at 105 k-points) and 26 s (bands at 393 k-points) on 16 vCPUs (Intel Xeon).", "r²SCAN single point with band energies, 3 runs (18 atoms, 48 k-points): from 15 s (bands at 5 k-points) to 20 s (bands at 1 k-point) on 4 vCPUs (Intel Xeon), summing to 53 s.", "Together these used 26 vCPU-minutes."]}}